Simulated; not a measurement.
{"formula": "Ca2Ag2F7", "space_group": "C2/m", "property": "magnetocrystalline anisotropy and orbital moments", "method": {"name": "r²SCAN with spin–orbit coupling, by second variation with a local stand-in for r²SCAN's exchange–correlation kernel in the spins' response", "program": "dft", "known_error": "On 20 ferromagnetic metals in our tests, given their measured structures and orders, it had the measured easy direction for 15 and the anisotropy constant within a factor of two for 10, but another order can reverse its sign."}, "notes": ["These values belong to the calculated collinear order, which may well not be the real one, and another order would have others.", "The finest k-mesh has 2,048 points, with 98 empty bands and a smearing of 0.1 eV.", "An element's sites are numbered as they come in the structure.", "The remaining notes are on the crystal's structure and ground state.", "Without a U, r²SCAN can turn an insulating oxide or halide with moments into a metal.", "r²SCAN can give a metal moments that are too large, or that the real one lacks, and can choose the wrong order."], "caution": "The crystal's structure or ground state is in some doubt; see the notes after the results.", "structure": {"cell": {"a": 8.106, "b": 7.384, "c": 5.498, "beta": 96.14}, "sites": [["Ag", "4g", 0, 0.2412, 0], ["Ca", "4i", 0.274, 0, 0.5033], ["F", "2c", 0, 0, 0.5], ["F", "4i", 0.4788, 0, 0.254], ["F", "8j", 0.2221, 0.2449, 0.2431]], "relaxed_in": "r²SCAN", "starting_structure": "a calculated one from the Alexandria database"}, "values": {"anisotropy_constant_MJ_per_m3": null}, "ground_state": {"method": "r²SCAN", "program": "dft", "energy_above_hull_meV_per_atom": 107, "magnetic_order": "ferromagnetic", "kind_of_order_is_decided_in_this_method": false}, "notes_on_the_results": {"notes": ["None of the figures below is given as a value, since it is an oxide or a halide that comes out as a metal, which is often false and then spoils the anisotropy.", "Spin–orbit coupling is added to the collinear state by second variation. In r²SCAN the spin moments within atomic spheres are Ag 0.31, F2 0.04, F3 0.06 μB. The net spin moment gives μ₀M = 0.07 T.", "The easiest direction comes out as [0.91 0 1]. Spins along [−0.47 0 1] cost 0.67 meV per magnetic atom more, and along b, the hardest, 0.79. The barrier between the first two is K = 1.31 MJ/m³, to within about 0.01 from the k-points and their smearing.", "Orbital moments within atomic spheres, in second variation, with the spins along [0.91 0 1] and then along [−0.47 0 1], and positive where parallel to the atom's spin: Ag 0.011 and 0.107; F3 0.000 and −0.004 μB.", "The remaining notes are on the crystal's structure and ground state.", "The magnetic order is undecided, since the lowest states are too close to rank with confidence."]}, "run_times": {"this_property": ["r²SCAN single point with force-theorem magnetic anisotropy, 2 runs (11 atoms, 256 k-points, spin-polarised): 39 s and 1.9 min (2,048-point k-mesh for the non-self-consistent bands) on 16 vCPUs (AMD EPYC).", "pymatgen, Ewald sums of magnetic dipoles: 1 s on 4 vCPUs (AMD EPYC).", "Together these used 42 vCPU-minutes."]}}